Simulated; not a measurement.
{"formula": "Hf2NbFe8Al", "space_group": "R3m", "property": "relaxed structure and formation energy", "method": {"name": "r²SCAN", "program": "dft", "known_error": "On magnetic metals in our tests, it missed measured formation enthalpies by 0.08 eV per atom and volumes by 2% on average. Its competing phases and elements may have used any of our builds. Put on one zero, their energies agreed within 0.13 meV per atom in nine of ten, but about one magnetic run in fifty ended in another state."}, "notes": ["A learned potential took the relaxation's first steps, and DFT finished it. No distortion of lower symmetry was looked for, except any that an order of spins or orbitals brings, so the crystal may be unstable against one.", "The values with spin–orbit coupling rest on a further run, with no atom moved and the spins started along c. All the others leave it out.", "The hull is built from a list of measured and predicted phases of these elements, in the same method. Most of those were relaxed by a learned potential and then loosely by DFT, which in a few left the potential's cell as it was.", "In our tests the cohesive energies of 22 transition metals missed by 0.4 eV per atom on average, and a compound carries its elements' errors in proportion.", "The states at the Fermi level are averaged over about 0.1 eV.", "A label such as Hf1 counts that element's sites, in the structure's order.", "Our list of phases has no other structure of this formula, so none was compared.", "r²SCAN puts the magnetic metals Cr, Fe and Co too low in energy beside many of their compounds, so one that has been made can seem unstable, most of all where that element is among its competing phases. In our tests, the formation energies of CoSb, Co₂P, Zr₂Co, HfCo₂, FeGe, FeSi and Cr₃Si lay about 0.1 to 0.2 eV per atom above measured ones, but those of Pt's alloys with Cr or Fe (CrPt₃, FePt, FePt₃ and Fe₃Pt) lay about as far below.", "r²SCAN can give a metal moments that are too large, or that the real one lacks, and can choose the wrong order."], "values": {"formation_energy_eV_per_atom": -0.182, "energy_above_hull_meV_per_atom": 31, "cohesive_energy_eV_per_atom": 5.19, "band_gap_eV": 0.0, "states_at_fermi_level_per_eV_per_atom": 0.55, "unenhanced_sommerfeld_coefficient_mJ_per_K2_per_mol_of_atoms": 1.3, "density_g_per_cm3": 9.29, "volume_Å3_per_atom": 13.76, "magnetic_order": "ferrimagnetic", "kind_of_order_is_decided_in_this_method": true, "net_moment_μB_per_formula_unit": 15.11, "formation_energy_with_spin_orbit_eV_per_atom": -0.186, "band_gap_with_spin_orbit_eV": 0.0, "states_at_fermi_level_with_spin_orbit_per_eV_per_atom": 0.52, "dimensions_of_bonding": 3, "is_polar": true, "nearest_neighbours_Å": {"Fe–Fe": 2.43, "Hf–Fe": 2.81, "Nb–Fe": 2.82, "Fe–Al": 2.85}, "neighbours": {"Hf1": "12 Fe (3 at 2.81, 3 at 2.86 and 6 at 2.89 Å), 3 Al at 2.97 Å and 1 Hf at 3.06 Å", "Hf2": "12 Fe (6 at 2.86 and 6 at 2.88 Å), 3 Nb at 3.02 Å and 1 Hf at 3.06 Å", "Nb": "12 Fe (6 at 2.82, 3 at 2.88 and 3 at 2.96 Å), 1 Al at 2.91 Å and 3 Hf at 3.02 Å", "Fe1": "6 Fe (3 at 2.43 and 3 at 2.45 Å), 3 Hf at 2.86 Å and 3 Al at 2.86 Å [icosahedron]", "Fe2": "6 Fe at 2.45 Å, 3 Hf at 2.86 Å and 3 Nb at 2.88 Å [icosahedron]", "Fe3": "6 Fe (2 at 2.44 and 4 at 2.45 Å), 1 Al at 2.85 Å, 4 Hf (2 at 2.88 and 2 at 2.89 Å) and 1 Nb at 2.96 Å [icosahedron]", "Fe4": "6 Fe (1 at 2.43, 2 at 2.44 and 3 at 2.45 Å), 2 Hf at 2.81 and 2.86 Å, 2 Nb at 2.82 Å and 2 Al at 2.87 Å [icosahedron]", "Al": "12 Fe (3 at 2.85, 3 at 2.86 and 6 at 2.87 Å), 1 Nb at 2.91 Å and 3 Hf at 2.97 Å"}, "lowest_mixture_of_other_formulas": [{"formula": "HfFe2", "space_group": "Fd-3m", "share_of_atoms": 0.5, "formation_energy_eV_per_atom": -0.256, "structure_is_from": "the Materials Project"}, {"formula": "Fe5Al", "space_group": "C2/m", "share_of_atoms": 0.25, "formation_energy_eV_per_atom": -0.138, "structure_is_by_analogy": true}, {"formula": "Nb2Fe3Al", "space_group": "P6_3/mmc", "share_of_atoms": 0.25, "formation_energy_eV_per_atom": -0.202, "structure_is_from": "Alexandria"}], "energy_above_that_mixture_meV_per_atom": 31}, "structure": {"cell": {"a": 4.887, "c": 23.946}, "sites": [["Hf", "3a", 0, 0, 0], ["Hf", "3a", 0, 0, 0.1279], ["Nb", "3a", 0, 0, 0.5063], ["Fe", "3a", 0, 0, 0.3143], ["Fe", "3a", 0, 0, 0.815], ["Fe", "9b", 0.167, 0.833, 0.3979], ["Fe", "9b", 0.1672, 0.8328, 0.8985], ["Al", "3a", 0, 0, 0.6279]], "relaxed_in": "r²SCAN", "before_relaxation": {"source": "a calculated one, made by putting other elements into a structure from the Materials Project or the Crystallography Open Database and relaxing it with the learned potential PET-OMat", "space_group": "R3m", "cell": {"a": 4.84, "c": 23.746}, "sites": [["Hf", "3a", 0, 0, 0], ["Hf", "3a", 0, 0, 0.1276], ["Nb", "3a", 0, 0, 0.5071], ["Fe", "3a", 0, 0, 0.3145], ["Fe", "3a", 0, 0, 0.8149], ["Fe", "9b", 0.167, 0.833, 0.3981], ["Fe", "9b", 0.1671, 0.8329, 0.8985], ["Al", "3a", 0, 0, 0.6282]]}}, "notes_on_the_results": {"notes": ["The formation energy is relative to hcp Hf, bcc Nb, ferromagnetic bcc Fe and fcc Al."]}, "run_times": {"relaxation_and_ground_state": ["r²SCAN single point, 3 runs (12 atoms, spin-polarised): from 54 s (64 k-points) to 67 s (196 k-points, light settings) on 4 vCPUs, summing to 3.0 min.", "r²SCAN single point (12 atoms, 196 k-points, spin-polarised, light settings): 73 s on 16 vCPUs (AMD EPYC).", "r²SCAN relaxation (12 atoms, 256 k-points, spin-polarised, 6 steps): 5 s on one H100 GPU.", "r²SCAN single point, 13 runs (12 atoms, 196 k-points, light settings): from 16 s to 51 s (spin-polarised) on 4 vCPUs (AMD EPYC), summing to 7.1 min.", "r²SCAN single point, 14 runs (spin-polarised): from 14 s (24 atoms, 98 k-points, light settings) to 46 s (24 atoms, 338 k-points) on 16 vCPUs (AMD EPYC), summing to 6.0 min.", "r²SCAN single point (24 atoms, 128 k-points, spin-polarised, light settings): 4 s on one H100 GPU.", "r²SCAN single point (12 atoms, 256 k-points, spin-polarised, light settings): 32 s on 4 vCPUs (AMD EPYC).", "r²SCAN single point (12 atoms, 500 k-points, spin-polarised): 23 s on 16 vCPUs (AMD EPYC).", "r²SCAN relaxation, 4 runs (spin-polarised): from 24 s (12 atoms, 256 k-points, 5 steps) to 73 s (24 atoms, 128 k-points, 6 steps) on 16 vCPUs (AMD EPYC), summing to 3.4 min.", "r²SCAN single point with band energies (12 atoms, 500 k-points, bands at 154 k-points, spin-polarised): 33 s on 16 vCPUs (AMD EPYC).", "r²SCAN single point with density of states (12 atoms, 108 k-points, 864-point k-mesh for the density of states, spin-polarised): 22 s on 16 vCPUs (Intel Xeon).", "r²SCAN+SOC single point with density of states (12 atoms, 108 k-points, 864-point k-mesh for the density of states): 22 min on 4 vCPUs (Intel Xeon Platinum 8375C).", "Together these used 5.3 vCPU-hours and 9 s of an H100."]}}